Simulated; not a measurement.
{"formula": "RbBa2LaTe4", "space_group": "P2/m", "property": "effective masses", "method": {"name": "r²SCAN+rVV10 without spin–orbit coupling or phonons, as the bare bands' conductivity masses, averaged over each edge's carriers at 300 K", "program": "The DFT code and BoltzTraP2 26.3.1", "known_error": "In our tests against HSE06 with spin–orbit coupling, r²SCAN's mean masses were 8% off for the electrons of 12 semiconductors and 13% off for the holes of nine, which were mostly too light."}, "notes": ["A carrier's mass is the harmonic mean over directions.", "The distance to the next band is the least at one k-point, among the states within 0.1 eV of the edge.", "Spin–orbit coupling on its heavy atoms can change the masses markedly.", "The remaining notes are on the crystal's structure and ground state.", "The gap in r²SCAN+rVV10 is typically 20 to 30% too narrow, by our tests.", "With spin–orbit coupling a gap in r²SCAN+rVV10 is usually too narrow, so it needn't be nearer the real one than the gap without."], "values": {"electron_mass_mₑ": 0.48, "electron_masses_by_direction_mₑ": {"along b": 0.33, "along [101]": 0.34, "along [10−1]": 3.6}, "electron_density_of_states_mass_mₑ": 0.7, "effective_density_of_conduction_states_at_300_K_per_cm3": 1.5e+19, "conduction_bottom_at": "Γ", "distance_to_the_next_conduction_band_eV": 1.03, "hole_mass_mₑ": 0.83, "hole_masses_by_direction_mₑ": {"along b": 0.56, "at 11° from [101]": 0.82, "at 9° from [10−1]": 1.6}, "hole_density_of_states_mass_mₑ": 0.92, "effective_density_of_valence_states_at_300_K_per_cm3": 2.2e+19, "valence_top_at": "Γ", "distance_to_the_next_valence_band_eV": 0.0}, "structure": {"cell": {"a": 8.355, "b": 4.872, "c": 8.542, "beta": 108.71}, "sites": [["Rb", "1a", 0, 0, 0], ["Ba", "1e", 0.5, 0.5, 0], ["Ba", "1g", 0.5, 0, 0.5], ["La", "1f", 0, 0.5, 0.5], ["Te", "2m", 0.2338, 0, 0.73], ["Te", "2n", 0.244, 0.5, 0.2707]], "relaxed_in": "r²SCAN+rVV10", "starting_structure": "a calculated one from the Alexandria database"}, "ground_state": {"method": "r²SCAN+rVV10", "program": "dft", "energy_above_hull_meV_per_atom": 68, "magnetic_order": "none"}, "run_times": {"this_property": ["r²SCAN+rVV10 single point with band energies (8 atoms, 32 k-points, bands at 48 k-points): 22 s on 4 vCPUs (Intel Xeon).", "r²SCAN+rVV10 single point with band energies, 5 runs (8 atoms, 32 k-points): from 16 s (bands at 192 k-points) to 21 s (bands at 320 k-points) on 16 vCPUs (Intel Xeon), summing to 90 s.", "BoltzTraP2, band interpolation and Boltzmann transport (8 atoms, 5 bands, 713 irreducible k-points): 27 s on 4 vCPUs (AMD EPYC).", "Together these used 27 vCPU-minutes."]}}